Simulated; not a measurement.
{"formula": "NiFePa2O8", "space_group": "I-4", "property": "effective masses", "method": {"name": "r²SCAN+U without spin–orbit coupling or phonons, as the bare bands' conductivity masses, averaged over each edge's carriers at 300 K", "program": "The DFT code and BoltzTraP2 26.3.1", "known_error": "We have no test on magnets or on bands as narrow as its electrons', whose masses depend strongly on the functional and the U, and whose real carriers often hop as small polarons."}, "notes": ["A carrier's mass is the harmonic mean over directions.", "The distance to the next band is the least at one k-point, among the states within 0.1 eV of the edge.", "A density-of-states mass is that of one band with both spins which would hold as many carriers.", "The moments are held in their order, which a real crystal may have lost at 300 K. Another order, even of nearly the same energy, can halve or double a heavy mass.", "These masses can depend strongly on the U, and with the same U two codes differed by a quarter in one of our tests. Real carriers in such a crystal may hop as small polarons, which are left out.", "In reality an actinide's 5f bands are much changed by spin–orbit coupling and by correlation, which are left out, so the figures for any edge that is made of them are only a rough guide.", "Coordinates of k are in the reciprocal axes of the conventional cell.", "The remaining notes are on the crystal's structure and ground state.", "Few compounds of Pa have been made, so a missing competing phase is likelier than usual.", "In our tests on oxides, the gap in r²SCAN with a U missed measured ones by 0.5 eV on average, and was about as often too wide as too narrow.", "r²SCAN+U can choose the wrong magnetic order, or give one to a crystal that really has none."], "caution": "Some of these results are doubtful; see the notes after them.", "values": {"electron_mass_mₑ": 17, "electron_masses_by_direction_mₑ": {"in the ab plane": 14, "along c": 31}, "electron_density_of_states_mass_mₑ": 18, "effective_density_of_conduction_states_at_300_K_per_cm3": 1.9e+21, "conduction_bottom_at": "near k = (0.06, 0.33, 1)", "distance_to_the_next_conduction_band_of_its_spin_eV": 0.0, "distance_to_the_conduction_bottom_of_the_other_spin_eV": 1.17, "hole_mass_mₑ": 1.2, "hole_masses_by_direction_mₑ": {"in the ab plane": 1.2, "along c": 1.1}, "hole_density_of_states_mass_mₑ": 0.7, "effective_density_of_valence_states_at_300_K_per_cm3": 1.5e+19, "valence_top_at": "Γ", "distance_to_the_next_valence_band_of_its_spin_eV": 0.41, "distance_to_the_valence_top_of_the_other_spin_eV": 0.24}, "structure": {"cell": {"a": 5.121, "c": 10.948}, "sites": [["Ni", "2a", 0, 0, 0], ["Fe", "2c", 0, 0.5, 0.25], ["Pa", "2b", 0, 0, 0.5], ["Pa", "2d", 0, 0.5, 0.75], ["O", "8g", 0.1774, 0.2274, 0.3348], ["O", "8g", 0.1779, 0.7365, 0.9153]], "relaxed_in": "r²SCAN+U (U = 2.4 eV on Ni and 2.5 eV on Fe)", "starting_structure": "a calculated one from the Alexandria database"}, "ground_state": {"method": "r²SCAN+U", "program": "dft", "energy_above_hull_meV_per_atom": 92, "magnetic_order": "ferrimagnetic"}, "notes_on_the_results": {"notes": ["The gap of these bands, 1.29 eV, is well under HSE06's, 2.47, but HSE06 can overstate the gaps of such compounds, so either may be the nearer."]}, "run_times": {"this_property": ["r²SCAN+U single point with band energies, 5 runs (12 atoms, 256 k-points, spin-polarised): from 32 s (bands at 40 k-points) to 74 s (bands at 320 k-points) on 16 vCPUs, summing to 4.1 min.", "r²SCAN+U single point with band energies (12 atoms, 256 k-points, bands at 1 k-point, spin-polarised): 49 s on 4 vCPUs (AMD EPYC).", "BoltzTraP2, band interpolation and Boltzmann transport (12 atoms, 6 bands, 323 irreducible k-points): 7 s on 4 vCPUs (Intel Xeon).", "Together these used 70 vCPU-minutes."]}}